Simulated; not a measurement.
{"formula": "Ta2W", "space_group": "I4/mmm", "property": "surface energy and work function", "of": {"face": "(0 0 1)", "termination": "Ta, with W at 1.58 Å beneath it as cut"}, "method": {"name": "r²SCAN on a slab", "program": "dft", "known_error": "In our r²SCAN tests, work functions were 0.2 eV too low on average and up to 0.7 (37 faces of 16 crystals), and five elements' mean surface energies within 21% of measurement; compounds' are untested."}, "notes": ["The surface stress is rough: in our test on one face of a metal, it went from 0.8 to 1.9 N/m with the mesh and the thickness.", "The cut breaks 38.0 Ta–Ta (2.89 Å) and 19.0 Ta–W (3.34 Å) bonds per nm², for the two new faces together.", "The slab is bare and stoichiometric. A learned potential (PET-OMat) chose its cut and starting positions, from which r²SCAN relaxed it. A reconstruction may have been missed, and no other thickness was tried.", "The values leave out spin–orbit coupling."], "values": {"surface_energy_J_per_m2": 2.86, "work_function_eV": 3.97, "tensile_surface_stress_averaged_over_directions_N_per_m": 1.7, "outer_atoms_move_out_from_slab_middle_A": {"Ta": -0.12}}, "structure": {"cell": {"a": 3.243, "c": 9.828}, "sites": [["Ta", "4e", 0, 0, 0.3396], ["W", "2a", 0, 0, 0]], "relaxed_in": "r²SCAN", "starting_structure": "a calculated one from the Alexandria database", "slab": {"atoms": 9, "thickness_A": 14.7, "surface_cell": {"a": 3.24, "b": 3.24, "gamma": 90.0}}}, "ground_state": {"method": "r²SCAN", "program": "dft", "energy_above_hull_meV_per_atom": 0, "magnetic_order": "none"}, "run_times": {"this_property": ["The learned potential PET-OMat, first guess at the structure, which DFT may not use (3 atoms): 9 s on 4 vCPUs (AMD EPYC).", "The learned potential PET-OMat, screening and relaxations of candidate slabs, 3 runs (at most 112 atoms): from 15 s (1 face) to 84 s (12 faces) on 16 vCPUs, summing to 2.0 min.", "r²SCAN relaxation in a fixed cell, 3 runs (cell with vacuum): from 8 s (9 atoms, 144 k-points, 4 steps) to 30 s (15 atoms, 84 k-points, 6 steps) on 16 vCPUs, summing to 63 s.", "r²SCAN single point, 2 runs (cell with vacuum): 29 s (21 atoms, 144 k-points) and 30 s (15 atoms, 170 k-points) on 16 vCPUs (AMD EPYC).", "r²SCAN single point, 4 runs: from 13 s (9 atoms, 289 k-points, cell with vacuum) to 29 s (3 atoms, 3,740 k-points) on 4 vCPUs (AMD EPYC), summing to 79 s.", "Together these used 70 vCPU-minutes.", "These runs were for 3 cuts of its faces together."]}}